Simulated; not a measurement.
{"fragment": "SiH3CH3", "formula": "SiCH6", "covered_by": "CO*, 6 in the cell, or 6.2 a nm²", "face": "CsCl-type RuSi(110)", "about": "Part of a network of reactions for the thermal atomic layer deposition of RuSi on itself. The slab was cut from the crystal at rev-vdW-DF2's lattice (a = 2.931 Å), and is 6.3 Å thick, with its lowest 50% of atoms held and Ru and Si outermost. In rev-vdW-DF2 it had the lowest surface energy of 8 endings of 5 low-index faces that aren't polar, each in its smallest cell, at chemical potentials midway between those of the film's equilibria with its two neighbouring solids. In rev-vdW-DF2's tests of this slab with Cl, CO and an adatom, a finer k-mesh than the energies' moved an energy of adsorption by up to 0.03 eV (1.5%), a wider cell (where the site was the same) by 0.02 eV (1.1%), and more held layers by 0.04 eV (2.2%), where the percentages are of those energies' mean size. The film is taken to be this form of the crystal, though it may grow in another, or be amorphous.", "method": "Plane-wave PAW DFT in our DFT code. rev-vdW-DF2 made the structures and vibrations, from starts that learned potentials proposed, and r²SCAN+rVV10, optB88-vdW and RPBE are single points on those structures. optB88-vdW is close kin to rev-vdW-DF2, so their agreement shows little. RPBE has no dispersion, so it binds large fragments too weakly, to the slab and to each other. A star marks what is adsorbed. Energies are electronic, with no zero-point energy unless they say so. PET-MAD ran with D3 dispersion. The slab is Ru32Si32, with its lowest 32 atoms held, in a cell of 0.97 nm² by 25 Å, with a dipole correction. Its k-mesh is 2×2 shifted for structures and 3×3 for energies, which are extrapolated from a Gaussian smearing of 0.2 eV. Each energy had a search for lower electronic states. rev-vdW-DF2's also tested for a magnet, and the other methods have spin only where it found one. In a bond or a structure the slab's atoms are marked (s) and the layer's (l), and z is from the slab's highest atom under the layer alone. Atoms count as bonded within 1.22 times the sum of their covalent radii plus 0.1 Å, and hollows of different stacking aren't told apart. Wavenumbers are with the slab held still, so by the reduced mass the stretch of a bond to one of its atoms is too low, by up to about half where that atom is much the lighter. The layer is held still too, so the stretch of a heavy atom's bond to one of its light atoms can be several times too low. The layer's copies are spectators, and whatever the equation names is added to them. Every structure has that same count, which stay whole on the slab but are arranged anew, and its energy is taken against the layer alone, as its own search arranged it, which needn't be the lowest way. What is added can squeeze the spectators into the rest of a small cell, which can cost more than on a wide face at this coverage. Only a metal atom that is added, bare or in a complex, may bond to spectators, and not if one of its ligands is their like. Any other bond to one counts as another species, and so as another step. Whether such a layer would form, or last at a process's temperature, isn't tested here.", "the_layer_alone_in_rev-vdW-DF2": {"copies_by_their_bonds": {"C to 1 Ru": 6}}, "known_errors": ["Against 9 binding energies of H, O and small molecules on Ru, Rh and Ir, derived from measurements, the mean absolute error was 0.33 eV (29% of the mean size) in rev-vdW-DF2, 0.49 (43%) in r²SCAN+rVV10, 0.33 (29%) in optB88-vdW and 0.29 (25%) in RPBE. In rev-vdW-DF2, all of them were too strong. RPBE's error is mostly that of NH₃ and two alkanes, which it binds too weakly or not at all. In rev-vdW-DF2, 7 differences between them of over 0.2 eV (0.61 on average) were 25% off, and 100% had the right sign. So rev-vdW-DF2 missed our pass mark (0.2 eV and 25%, with differences under 50% off and 85% right in sign). Trends between faces are barely tested. No measured case had a halogen, a precursor or a large ligand, or was on Mo or a compound.", "That check is of clean faces. Among spectators only two values were checked, water's binding among O on Ru and CO's barrier to burning among O on Rh (with 0.44 of a layer, against the measured 0.5), and the mean absolute error was 0.18 eV (20% of the mean size) in rev-vdW-DF2, 0.33 (37%) in r²SCAN+rVV10, 0.18 (21%) in optB88-vdW and 0.27 (30%) in RPBE. These are too few for a pass.", "A lower arrangement may exist. A fragment that is no step's reactant has seldom had such a start.", "Of 161 random states and tops on covered faces, a search twice as long from another seed found one lower by over 0.1 eV for 29 (18%), by 1.12 eV at most, and only a higher one for 25. It found one for 1 of the 2 that had none.", "In 14 random cases with no spin in the narrower cells, VASP's r²SCAN+rVV10 gave the saddles' heights over their two ends within 0.008 eV of this program's on average (1.0% of their mean size), and 0.04 eV at worst."], "search": "The learned potential PET-MAD relaxed 56 starts, and then 32 changes to the lowest. The starts brought the free molecule down onto the layer or into a hole in it, or took its poses from the clean face, so a lower form may lie behind a barrier. Some were set aside, as it broke up (7 starts). Another learned potential relaxed the lowest again. DFT relaxed 4 of the proposed structures.", "reaction": "SiH3CH3(g) → SiH3CH3*", "its_energy_eV": {"covered": {"rev-vdW-DF2": -1.08, "r²SCAN+rVV10": -1.29, "optB88-vdW": -0.92, "RPBE": 0.09, "range": "1.38 eV, 163% of their mean size (0.37 eV without RPBE)", "signs": "differ, but only by RPBE's"}, "clean": {"rev-vdW-DF2": -1.65, "r²SCAN+rVV10": -1.86, "optB88-vdW": -1.47, "RPBE": -0.89}}, "rise_from_the_clean_face_eV": {"rev-vdW-DF2": 0.57, "r²SCAN+rVV10": 0.57, "optB88-vdW": 0.54, "RPBE": 0.97, "range": "0.43 eV, 65% of their mean size (0.03 eV without RPBE)", "signs": "agree"}, "entrance": "PET-MAD pressed the molecule through the layer onto the slab and lifted it off in several ways, and DFT relaxed only the highest point of the lowest one or two, with the height of its centre held and springs that keep its bonds from stretching far, which can raise it. A point whose layer then moved by over 0.8 Å is passed over, so the easiest way in may be lower. It lay 4.8 Å from the slab, and at -0.20 eV against the free molecule in rev-vdW-DF2. So no clear barrier over the gas was seen, but the potential may hide one further in.", "in_rev-vdW-DF2": {"bonded": "Si to 2 Ru and 1 Si; H to 1 Ru (×2)", "bonded_on_the_clean_face": "Si to 2 Ru; H to 1 Ru (×2)", "bonds_to_the_slab_Å": {"Si5–Ru(s)": [2.51, 2.52], "Si5–Si(s)": [2.92], "H6–Ru(s)": [1.7], "H8–Ru(s)": [1.71]}, "own_bonds_Å": {"C1–H2": 1.1, "C1–H3": 1.1, "C1–H4": 1.1, "C1–Si5": 1.88, "Si5–H6": 1.74, "Si5–H7": 1.5, "Si5–H8": 1.72}, "bader_charge_e": 0.12, "bader_charges_e": {"C1": -0.71, "H2": 0.04, "H3": 0.04, "H4": 0.02, "Si5": 2.22, "H6": -0.4, "H7": -0.65, "H8": -0.42}, "work_function_eV": {"the_layer_alone": 5.67, "with_it": 5.18}, "wavenumbers_cm-1": "85 103 167 182 201 251 337 387 667 693 706 759 888 1077 1157 1238 1396 1399 1646 1689 2128 2948 3018 3048", "to_the_nearest_spectators_Å": ["H4–O(l) 2.65", "H8–C(l) 2.67", "H6–C(l) 2.68"], "structure_Å": "C1 0.00 0.00 3.35; H2 -0.65 -0.49 4.09; H3 0.57 0.79 3.87; H4 0.71 -0.75 2.97; Si5 -1.06 0.74 1.99; H6 -1.74 -0.81 1.59; H7 -2.17 1.50 2.65; H8 -0.19 2.16 1.58; Si(s) -2.67 1.86 -0.17; Ru(s) -1.85 -0.47 -0.07; Ru(s) 0.00 1.75 -0.07; O(l) 3.36 -0.58 3.03; C(l) 1.64 4.09 1.87; C(l) -3.48 -2.82 1.87"}, "doubts": ["Some of these results are doubtful; see the notes after them."], "notes_on_the_results": {"doubts": ["On PET-MAD 7 of 56 starts of SiH3CH3* broke up, so it may split where it reaches the slab, as most of those starts put it in a ready hole in the layer. Its state is only the lowest that stayed whole.", "On PET-MAD 20 of 40 starts of SiH3CH3* on the clean face broke up, so it may split as it lands. Its state is only the lowest that stayed whole."]}, "run_times": ["a search for a fragment's layers with the learned potential PET-MAD (92 atoms): 1,372 s on 16 vCPUs (AMD EPYC).", "anneals by molecular dynamics, and relaxations with a learned potential, and not DFT (76 atoms): 104 s on one shared H100.", "relaxations with a learned potential, and not DFT, 2 runs (76 to 84 atoms): 1 to 2 s each on one shared H100.", "rev-vdW-DF2 relaxation of a slab in our DFT code, 9 runs (76 to 84 atoms): 76 to 309 s each on 16 vCPUs (AMD EPYC, Intel Xeon).", "rev-vdW-DF2 single point on a slab in our DFT code, with a search for lower electronic states, 7 runs (76 to 84 atoms): 21 to 244 s each on 16 vCPUs (AMD EPYC, Intel Xeon).", "a search for a fragment's poses with the learned potential PET-MAD (72 atoms): 350 s on 16 vCPUs (AMD EPYC).", "a search for a fragment's poses among spectators with the learned potential PET-MAD (84 atoms): 474 s on 16 vCPUs (Intel Xeon).", "r²SCAN+rVV10 single point on a slab in our DFT code, with a search for lower electronic states, 4 runs (76 to 84 atoms): 108 to 241 s each on 16 vCPUs (AMD EPYC, Intel Xeon).", "optB88-vdW single point on a slab in our DFT code, with a search for lower electronic states, 4 runs (76 to 84 atoms): 35 to 61 s each on 16 vCPUs (AMD EPYC).", "RPBE single point on a slab in our DFT code, with a search for lower electronic states, 4 runs (76 to 84 atoms): 39 to 79 s each on 16 vCPUs (AMD EPYC, Intel Xeon).", "rev-vdW-DF2 force constants of an adsorbate by finite differences in our DFT code, 2 runs (84 atoms): 222 to 609 s each on 16 vCPUs (AMD EPYC, Intel Xeon).", "rev-vdW-DF2 relaxation with a molecule's height held in our DFT code, with the learned potential PET-MAD choosing the steps, 2 runs (84 atoms): 70 to 90 s each on 16 vCPUs (AMD EPYC, Intel Xeon)."]}